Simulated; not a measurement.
{"formula": "TaCl4", "space_group": "C2/m", "property": "effective masses", "method": {"name": "r²SCAN+rVV10 without spin–orbit coupling or phonons, as the bare bands' conductivity masses, averaged over each edge's carriers at 300 K", "program": "The DFT code and BoltzTraP2 26.3.1", "known_error": "We have no test on bands as narrow as its holes', whose masses depend strongly on the functional, and whose real carriers often hop as small polarons, while in our tests the electrons' masses of 12 semiconductors were 8% off HSE06's."}, "notes": ["A carrier's mass is the harmonic mean over directions.", "The distance to the next band is the least at one k-point, among the states within 0.1 eV of the edge.", "A density-of-states mass gives the effective density of states at 300 K, and can lie under the conductivity mass where a band isn't parabolic.", "Spin–orbit coupling on its heavy atoms can change the masses markedly.", "Values are capped at 50 mₑ. A heavier mass is only rough, and the interpolation's noise can make it far too light.", "Coordinates of k are in the reciprocal axes of the conventional cell.", "The remaining notes are on the crystal's structure and ground state.", "The gap of a halide in r²SCAN+rVV10 is typically 25 to 35% too narrow, by our tests."], "caution": "The crystal's structure or ground state is in some doubt; see the notes after the results.", "values": {"electron_mass_mₑ": 2.5, "electron_masses_by_direction_mₑ": {"at 16° from the normal to the ab plane": 1.7, "along b": 2.2, "at 16° from a": 6.5}, "electron_density_of_states_mass_mₑ": 2.9, "effective_density_of_conduction_states_at_300_K_per_cm3": 1.2e+20, "conduction_bottom_at": "Γ", "distance_to_the_next_conduction_band_eV": 0.44, "hole_mass_mₑ": "over 50", "hole_masses_by_direction_mₑ": {"along b": 47, "at 5° from a": "over 50", "at 5° from the normal to the ab plane": "over 50"}, "hole_density_of_states_mass_mₑ": 30, "effective_density_of_valence_states_at_300_K_per_cm3": 4.1e+21, "valence_top_at": "near k = (0.56, 0.22, −0.72)", "distance_to_the_next_valence_band_eV": 1.19}, "structure": {"cell": {"a": 11.755, "b": 6.752, "c": 8.177, "beta": 131.78}, "sites": [["Ta", "4g", 0, 0.2185, 0], ["Cl", "4i", 0.2172, 0, 0.1814], ["Cl", "4i", 0.3116, 0, 0.8423], ["Cl", "8j", 0.0299, 0.2446, 0.3078]], "relaxed_in": "r²SCAN+rVV10", "starting_structure": "a measured one from the Crystallography Open Database"}, "ground_state": {"method": "r²SCAN+rVV10", "program": "dft", "energy_above_hull_meV_per_atom": 8, "magnetic_order": "none"}, "notes_on_the_results": {"notes": ["Holes, whose edge lies at a point near k = (0.56, 0.22, −0.72): 47.1 mₑ along b, 110 at 5° from a and 180 at 5° from the normal to the ab plane, with a harmonic mean of 84. Their density-of-states mass, with all bands and valleys, is 30.1 mₑ. At the edge's own wavevector, the next band lies 1.52 eV lower. Among the states within 0.1 eV of the edge, that vertical distance falls to about 1.19 eV.", "The remaining notes are on the crystal's structure and ground state.", "Learned potentials relaxed some other structures of this formula and put them higher, and DFT didn't calculate them, so one may still be lower."]}, "run_times": {"this_property": ["r²SCAN+rVV10 single point with band energies, 5 runs (10 atoms, 45 k-points): from 6 s (bands at 68 k-points) to 18 s (bands at 320 k-points) on 16 vCPUs (AMD EPYC), summing to 62 s.", "r²SCAN+rVV10 single point with band energies (10 atoms, 45 k-points, bands at 1 k-point): 7 s on 4 vCPUs (AMD EPYC).", "BoltzTraP2, band interpolation and Boltzmann transport (10 atoms, 2 bands, 442 irreducible k-points): 5 s on 4 vCPUs (AMD EPYC).", "Together these used 17 vCPU-minutes."]}}